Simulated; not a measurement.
{"formula": "PtAs2", "space_group": "Pa-3", "property": "surface energy and band edges", "of": {"face": "(1 1 0)", "termination": "As, with Pt2As2 at 0.99 Å beneath it as cut"}, "method": {"name": "r²SCAN on a slab, with HSE06 for the band edges that are marked so", "program": "dft", "known_error": "In our tests on ten faces, ionisation energies were on average 0.4 eV off in HSE06 and 0.8 in r²SCAN, and up to 1.1 and 1.7 too low (MgO), and seven faces' affinities 0.3 and 0.4 eV off on average, and up to 0.9 and 1.2; the surface energy is untested."}, "notes": ["The band edges are the crystal's own, and leave out the face's states in the gap.", "The cut parts a slightly buckled plane of atoms, and a face that ends in the whole plane can have very different values.", "The cut breaks 15.7 Pt–As (2.51 Å) bonds per nm², for the two new faces together.", "The slab is bare and stoichiometric. A learned potential (PET-OMat) chose its cut and starting positions, from which r²SCAN relaxed it, with its middle held. A reconstruction may have been missed.", "The values leave out spin–orbit coupling."], "caution": "The crystal's structure or ground state is in some doubt; see the notes after the results.", "values": {"surface_energy_J_per_m2": 1.53, "ionisation_energy_eV": 5.08, "electron_affinity_eV": 4.71, "ionisation_energy_hse06_eV": 5.16, "electron_affinity_hse06_eV": 4.55, "gap_at_face_eV": 0.23, "filled_surface_states_above_valence_top_eV": 0.13, "tensile_surface_stress_averaged_over_directions_N_per_m": 0.7, "outer_atoms_move_out_from_slab_middle_A": {"As": -0.02}}, "structure": {"cell": {"a": 6.009}, "sites": [["Pt", "4a", 0, 0, 0], ["As", "8c", 0.384, 0.384, 0.384]], "relaxed_in": "r²SCAN", "starting_structure": "a measured one from the Crystallography Open Database", "slab": {"atoms": 60, "thickness_A": 21.2, "surface_cell": {"a": 6.01, "b": 8.5, "gamma": 90.0}}}, "ground_state": {"method": "r²SCAN", "program": "dft", "energy_above_hull_meV_per_atom": 0, "magnetic_order": "none"}, "notes_on_the_results": {"notes": ["Relaxing forms new As–As bonds of 2.57 Å.", "The remaining notes are on the crystal's structure and ground state.", "In r²SCAN, a gap as narrow as this crystal's is often half the real one, or less."]}, "run_times": {"this_property": ["The learned potential PET-OMat, first guess at the structure, which DFT may not use (12 atoms): 8 s on 4 vCPUs (AMD EPYC).", "The learned potential PET-OMat, screening and relaxations of candidate slabs, 3 runs (at most 128 atoms): from 82 s (1 face) to 4.5 min (8 faces) on 16 vCPUs (AMD EPYC), summing to 7.8 min.", "r²SCAN relaxation in a fixed cell, 7 runs (cell with vacuum): from 24 s (36 atoms, 9 k-points, 6 steps) to 70 s (60 atoms, 25 k-points, 5 steps) on 16 vCPUs (AMD EPYC), summing to 4.8 min.", "r²SCAN single point, 7 runs: from 14 s (12 atoms, 160 k-points) to 2.3 min (12 atoms, 931 k-points) on 4 vCPUs (AMD EPYC), summing to 5.5 min.", "r²SCAN single point, 5 runs (cell with vacuum): from 19 s (36 atoms, 49 k-points) to 69 s (60 atoms, 20 k-points) on 16 vCPUs (AMD EPYC), summing to 3.5 min.", "r²SCAN single point with band energies, 2 runs (bands at 16 k-points, cell with vacuum): 43 s (36 atoms, 25 k-points) and 2.3 min (60 atoms, 20 k-points) on 16 vCPUs (AMD EPYC).", "r²SCAN single point with band energies (12 atoms, 5×5×5 k-mesh, bands at 1 k-point): 8 s on 4 vCPUs (AMD EPYC).", "HSE06 single point with band energies (12 atoms, 5×5×5 k-mesh, bands at 3 k-points): 46 s on 16 vCPUs (AMD EPYC).", "HSE06 single point, 3 runs (cell with vacuum): from 57 s (24 atoms, 9 k-points) to 2.2 min (36 atoms, 9 k-points) on 16 vCPUs (AMD EPYC), summing to 5.0 min.", "Together these used 7.0 vCPU-hours.", "These runs were for 3 cuts of its faces together."]}}